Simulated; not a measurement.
{"formula": "AgCrHfSe4", "space_group": "Imma", "property": "dielectric response", "method": {"name": "r²SCAN finite displacements for the vibrations and the Born charges, by forces and Berry phases, and PBEsol+U (U = 2.8 eV on Cr) perturbation theory for the electronic permittivity, at 0 K, in its magnetic order", "program": "dft", "known_error": "In our tests on magnetic insulators, nearly all with a U, PBEsol's electronic permittivity on its own structures was typically 17% above the measured one (17 crystals, whose mean errors ran from 5 to 40%), and in CrN, where it stood in as it does here, both permittivities were about 35% above those of one measured film."}, "notes": ["The indices and the reflectance, at normal incidence, hold well below the gap and above the vibrations, and the polarisability is by Clausius and Mossotti's relation. A single permittivity is a mean over directions, and the single index and the reflectance follow from the mean electronic permittivity. The principal indices are listed lowest first, and the birefringence is their spread.", "Tensors have x along a and y in the plane of a and b, and a Born tensor is that of the atom at its site's listed position, with a row for each direction of the field. An element's sites are numbered in the structure's order.", "The listed frequencies are harmonic, at Γ and transverse, with each degenerate set given once. Stability away from Γ wasn't calculated.", "The values leave out spin–orbit coupling.", "The remaining notes are on the crystal's structure and ground state.", "With spin–orbit coupling a gap in r²SCAN is usually too narrow, so it needn't be nearer the real one than the gap without.", "r²SCAN can choose the wrong magnetic order, or give one to a crystal that really has none."], "caution": "Some of these results are doubtful; see the notes after them.", "structure": {"cell": {"a": 7.758, "b": 7.788, "c": 10.927}, "sites": [["Ag", "4e", 0, 0.25, 0.6349], ["Cr", "4c", 0.25, 0.25, 0.25], ["Hf", "4a", 0, 0, 0], ["Se", "8h", 0, 0.0323, 0.2433], ["Se", "8i", 0.2365, 0.25, 0.0128]], "relaxed_in": "r²SCAN", "starting_structure": "a calculated one, made by putting other elements into a structure from the Materials Project or the Crystallography Open Database and relaxing it with the learned potential PET-OMat"}, "values": {"static_permittivity": 28.4, "electronic_permittivity": 13.8, "ionic_permittivity": 14.6, "refractive_index": 3.72, "principal_refractive_indices": [3.627, 3.696, 3.821], "birefringence": 0.194, "reflectance_below_the_gap": 0.332, "electronic_polarisability_Å3_per_formula_unit": 31.9, "static_permittivity_tensor": [[20.6, 0, 0], [0, 40.1, 0], [0, 0, 24.5]], "electronic_permittivity_tensor": [[13.7, 0, 0], [0, 14.6, 0], [0, 0, 13.2]], "born_charges_e": [{"site": "Ag", "mean": 1.1, "tensor": [[1.0, 0, 0], [0, 1.2, 0], [0, 0, 1.11]]}, {"site": "Cr", "mean": 2.06, "tensor": [[3.16, 0, 1.37], [0, 1.15, 0], [1.49, 0, 1.86]]}, {"site": "Hf", "mean": 5.83, "tensor": [[4.33, 0, 0], [0, 7.32, 2.48], [0, 2.38, 5.83]]}, {"site": "Se1", "mean": -2.0, "tensor": [[-2.1, 0, 0], [0, -1.67, -0.58], [0, -0.75, -2.24]]}, {"site": "Se2", "mean": -2.49, "tensor": [[-2.15, 0, -0.61], [0, -3.17, 0], [-0.42, 0, -2.16]]}], "infrared_active_frequencies_cm-1": [39, 50, 53, 66, 68, 82, 117, 126, 131, 144, 163, 175, 179, 184, 214, 224, 242, 245, 262, 262], "permittivity_that_each_adds": [4.37, 0.07, 0.64, 0.1, 0.26, 1.74, 3.82, 1.32, 0.2, 0.03, 0.08, 0.03, 0.6, 0.16, 0.39, 0.6, 0.04, 0.1, 0.08, 0.0], "other_optical_frequencies_cm-1": [42, 74, 74, 77, 92, 129, 135, 145, 148, 149, 159, 167, 171, 177, 197, 203, 213, 217, 228], "highest_polar_longitudinal_frequency_cm-1": 265}, "ground_state": {"method": "r²SCAN", "program": "dft", "energy_above_hull_meV_per_atom": 10, "magnetic_order": "antiferromagnetic"}, "notes_on_the_results": {"notes": ["Those differ slightly, which adds to the error of any difference between the runs, and can by itself fail a check.", "Perturbation theory here doesn't take r²SCAN with spin, so the electronic permittivity is PBEsol+U's, on the same structure. HSE06 gave no electronic permittivity. The response to a field didn't converge with the k-points of our usual mesh, and no finer one was run. So PBEsol stood in for HSE06, with a U of 2.8 eV on Cr. In our tests PBEsol+U's value was 8 to 34% above HSE06's in seven magnets, and 81% in one with a narrow gap, so it doesn't compare well with another crystal's in HSE06.", "Of the 14.6 that the ions add to the mean permittivity, 4.37 comes from the vibration at 39 cm⁻¹ (kinetic energy 45% Hf, 31% Ag and 21% Se), 3.82 from that at 117 cm⁻¹ (57% Se, 28% Hf and 15% Ag) and 1.74 from that at 82 cm⁻¹ (54% Hf, 34% Se and 12% Cr). The polar vibrations' mean frequency, weighted by what each adds and taken over inverse squares, is 62 cm⁻¹.", "The lowest optical vibration's kinetic energy is 45% Hf, 31% Ag and 21% Se, and the highest one's 70% Cr and 24% Se.", "With so narrow a gap the electronic permittivity can be far off.", "The structure's symmetry forbids piezoelectricity.", "A comparison in PBEsol, with a U of 2.8 eV on Cr, on the crystal relaxed again, gave no result. In PBEsol+U the least direct gap is only 0.28 eV, under our limit of 0.3 eV, below which the response to a field may not be converged. That relaxation, and any run in PBEsol with phonons or Berry phases, count in this record's times, but not in its values.", "The remaining notes are on the crystal's structure and ground state.", "The ground state's band edges weren't searched for again with spin–orbit coupling, so its gap with that may be too wide.", "Without a U, the gap in r²SCAN of a compound with moments on an open d shell can be several times too narrow."]}, "run_times": {"this_property": ["r²SCAN finite-difference Γ-point phonons with their ground state (28 atoms, 72 k-points, spin-polarised): 38 min on 16 vCPUs (AMD EPYC).", "r²SCAN single point with Berry-phase polarisation, 16 runs (28 atoms, 100 k-points, spin-polarised): 47 s to 10 min each on 16 vCPUs, summing to 68 min.", "HSE06 single point (28 atoms, 18 k-points, spin-polarised): 1.9 min on 16 vCPUs (AMD EPYC).", "HSE06 DFPT permittivity and Born charges with their ground state (28 atoms, 18 k-points, spin-polarised): 7.2 h on 32 vCPUs (AMD EPYC).", "PBEsol+U single point, 6 runs (28 atoms, 3×3×3 k-mesh, spin-polarised): 36 s to 2.2 min each on 4 vCPUs, summing to 9.5 min.", "PBEsol+U single point, 3 runs (28 atoms, spin-polarised): from 29 s (64 k-points) to 69 s (72 k-points) on 16 vCPUs (Intel Xeon), summing to 2.2 min.", "PBEsol+U search for the lowest filling of the orbitals (28 atoms, 4 k-points, spin-polarised, light settings): 25 s on 4 vCPUs (AMD EPYC).", "PBEsol+U single point with band energies, 4 runs (28 atoms, 72 k-points, spin-polarised): from 45 s (bands at 32 k-points) to 2.1 min (bands at 73 k-points) on 16 vCPUs, summing to 5.6 min.", "PBEsol+U DFPT permittivity and Born charges with their ground state (28 atoms, 72 k-points, spin-polarised): 2.3 h on 32 vCPUs (Intel Xeon).", "PBEsol+U DFPT permittivity and Born charges with their ground state (28 atoms, 240 k-points, further k-points of its own for the field's response, spin-polarised): 11 min on 16 vCPUs (AMD EPYC).", "PBEsol+U relaxation (28 atoms, 36 k-points, spin-polarised, 6 steps): 35 s on 16 vCPUs (Intel Xeon).", "Together these used 338 vCPU-hours."]}}